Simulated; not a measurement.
{"formula": "La2Ir4GeAs3", "space_group": "P-4m2", "property": "electric field gradients and quadrupole couplings", "method": {"name": "r²SCAN", "program": "dft", "known_error": "These runs use's own PAW data, which differ from the ground state's."}, "notes": ["The gradients are for atoms at rest. Vzz is the tensor's principal value of largest size. A coupling is the size of eQVzz/h, for the isotope's tabulated quadrupole moment Q (Stone, IAEA, INDC(NDS)-0833, 2021). A site's number counts its element's sites in the structure's order.", "Spin–orbit coupling is left out, which can move the gradients at and beside Ir. In our tests it moved some heavy elements' by next to nothing, and Bi's in Bi₂Se₃ by over half."], "caution": "Some of these results are doubtful; see the notes after them.", "values": {"sites": {"La": {"Vzz_1e21_V_per_m2": -2.81, "asymmetry": 0.34, "isotope": "139La", "quadrupole_coupling_size_MHz": 14.0, "highest_NQR_line_MHz": 2.96}, "Ir1": {"Vzz_1e21_V_per_m2": -16.7, "asymmetry": 0.0, "Vzz_axis": "along c", "isotope": "191Ir", "quadrupole_coupling_size_MHz": 330, "highest_NQR_line_MHz": 165}, "Ir2": {"Vzz_1e21_V_per_m2": -16.3, "asymmetry": 0.0, "Vzz_axis": "along c", "isotope": "191Ir", "quadrupole_coupling_size_MHz": 321, "highest_NQR_line_MHz": 160}, "Ir3": {"Vzz_1e21_V_per_m2": -1.38, "asymmetry": 0.86, "Vzz_axis": "along c (towards a neighbouring As)", "isotope": "191Ir", "quadrupole_coupling_size_MHz": 27.1, "highest_NQR_line_MHz": 15.1}, "Ge": {"Vzz_1e21_V_per_m2": -7.04, "asymmetry": 0.0, "isotope": "73Ge", "quadrupole_coupling_size_MHz": 33.4, "highest_NQR_line_MHz": 5.56}, "As1": {"Vzz_1e21_V_per_m2": -5.6, "asymmetry": 0.0, "isotope": "75As", "quadrupole_coupling_size_MHz": 42.1, "highest_NQR_line_MHz": 21.1}, "As2": {"Vzz_1e21_V_per_m2": -2.34, "asymmetry": 0.27, "isotope": "75As", "quadrupole_coupling_size_MHz": 17.6, "highest_NQR_line_MHz": 8.9}}}, "structure": {"cell": {"a": 4.284, "c": 10.142}, "sites": [["La", "2g", 0, 0.5, 0.2554], ["Ir", "1a", 0, 0, 0], ["Ir", "1b", 0.5, 0.5, 0], ["Ir", "2g", 0, 0.5, 0.6211], ["Ge", "1c", 0.5, 0.5, 0.5], ["As", "1d", 0, 0, 0.5], ["As", "2g", 0, 0.5, 0.8625]], "relaxed_in": "r²SCAN", "starting_structure": "a calculated one from the Alexandria database"}, "ground_state": {"method": "r²SCAN", "program": "dft", "energy_above_hull_meV_per_atom": 29, "magnetic_order": "none"}, "notes_on_the_results": {"notes": ["By Löwdin's projections in the DFT code, Ir1's d orbitals hold 8.07 electrons, and dxy + dx²−y² − (dxz + dyz)/2 − dz² is −0.19, with z along the axis of Vzz; Ir2's d orbitals hold 8.07 electrons, and dxy + dx²−y² − (dxz + dyz)/2 − dz² is −0.19, with z along the axis of Vzz; Ir3's d orbitals hold 8.11 electrons, and dxy + dx²−y² − (dxz + dyz)/2 − dz² is −0.09, with z along the axis of Vzz. These counts move charge from anions to cations, so they compare only between sites with like neighbours, and to about 0.03 electron. A positive imbalance makes Vzz more positive, but uneven p orbitals, which aren't counted, often outweigh it.", "The gradient at Ir1, Ir2 and Ir3 is less sure than the known error says.", "At La, Ge, As1 and As2, a coarser mesh of k-points may change the gradient by up to a quarter, or by 0.04 × 10²¹ V/m² where it is small.", "Where the asymmetry is near 1, Vzz's sign and axis say little."]}, "run_times": {"this_property": ["r²SCAN single point with electric field gradients (10 atoms, 2,250 k-points): 5.2 min on 4 vCPUs (Intel Xeon).", "r²SCAN single point with electric field gradients on a coarser k-mesh as a check (10 atoms, 968 k-points): 2.1 min on 4 vCPUs (Intel Xeon).", "r²SCAN single point (10 atoms, 486 k-points): 44 s on 4 vCPUs (AMD EPYC).", "Together these used 32 vCPU-minutes."]}}